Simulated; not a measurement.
{"formula": "CaCuSb", "space_group": "P6_3/mmc", "property": "Bader charges", "method": {"name": "r²SCAN, with Bader's analysis of the density", "program": "our DFT code", "known_error": "In our tests on over 100 crystals, our DFT code's and VASP's mean charges of an element differed by 0.01 e in the median, and by about 0.3 e at most, in perchlorates, where our DFT code's match a calculation with all the electrons."}, "notes": ["A Bader charge is not an oxidation state: in a salt it's usually smaller, and in an alloy it also counts how the atoms share the space.", "Our own script averages the atoms' charges, and gives any maximum of the density on a bond between two like atoms of a non-metal or metalloid to those atoms.", "Electrons between the atoms, as in an electride, count as an atom's unless the density has a maximum there.", "The values leave out spin–orbit coupling."], "caution": "The crystal's structure or ground state is in some doubt; see the notes after the results.", "structure": {"cell": {"a": 4.432, "c": 8.241}, "sites": [["Ca", "2a", 0, 0, 0], ["Cu", "2c", "1/3", "2/3", 0.25], ["Sb", "2d", "1/3", "2/3", 0.75]], "relaxed_in": "r²SCAN", "starting_structure": "a calculated one from the Open Quantum Materials Database"}, "values": {"mean_charges_e": {"Ca": 1.43, "Cu": -0.27, "Sb": -1.16}, "mean_basin_volumes_Å3": {"Ca": 14.5, "Cu": 19.3, "Sb": 36.3}}, "ground_state": {"method": "r²SCAN", "program": "our DFT code", "energy_above_hull_meV_per_atom": 0, "magnetic_order": "none"}, "notes_on_the_results": {"notes": ["The remaining notes are on the crystal's structure and ground state.", "The crystal's relaxation began in space group Pnma with 12 atoms in the primitive cell, and ended within 0.03 Å of the higher symmetry of space group P6_3/mmc.", "The ground state's bands, in r²SCAN, touch or overlap only slightly, and that functional can close a real gap.", "Spin–orbit coupling takes the ground state's density of states at the Fermi level from 0.02 to 0.06 per eV per atom."]}, "run_times": {"this_property": ["Our DFT code, r²SCAN single point with Bader charges (6 atoms, 726 k-points): 17 s on 4 vCPUs (Intel Xeon)."]}}